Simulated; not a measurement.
{"formula": "CsMo3Te3", "space_group": "P6_3/m", "property": "electric field gradients and quadrupole couplings", "method": {"name": "r²SCAN+rVV10", "program": "dft", "known_error": "These runs use's own PAW data, which differ from the ground state's."}, "notes": ["The gradients are for atoms at rest. Vzz is the tensor's principal value of largest size. A coupling is the size of eQVzz/h, for the isotope's tabulated quadrupole moment Q (Stone, IAEA, INDC(NDS)-0833, 2021).", "Spin–orbit coupling is left out, which can move the gradients at and beside Te. In our tests it moved some heavy elements' by next to nothing, and Bi's in Bi₂Se₃ by over half."], "caution": "Some of these results are doubtful; see the notes after them.", "structure": {"cell": {"a": 10.143, "c": 4.589}, "sites": [["Cs", "2c", "1/3", "2/3", 0.25], ["Mo", "6h", 0.0226, 0.1603, 0.25], ["Te", "6h", 0.3428, 0.2941, 0.25]], "relaxed_in": "r²SCAN+rVV10", "starting_structure": "a calculated one from the Open Quantum Materials Database"}, "values": {"sites": {"Cs": {"Vzz_1e21_V_per_m2": 5.78, "asymmetry": 0.0, "Vzz_axis": "along c", "isotope": "133Cs", "quadrupole_coupling_size_MHz": 0.479, "highest_NQR_line_MHz": 0.103}, "Mo": {"Vzz_1e21_V_per_m2": -6.77, "asymmetry": 0.4, "isotope": "95Mo", "quadrupole_coupling_size_MHz": 3.6, "highest_NQR_line_MHz": 1.05}, "Te": {"Vzz_1e21_V_per_m2": -17.8, "asymmetry": 0.75}}}, "ground_state": {"method": "r²SCAN+rVV10", "program": "dft", "energy_above_hull_meV_per_atom": 0, "magnetic_order": "none"}, "notes_on_the_results": {"notes": ["At Mo and Te, a coarser mesh of k-points may change the gradient by up to a quarter, or by 0.04 × 10²¹ V/m² where it is small.", "The remaining notes are on the crystal's structure and ground state.", "The ground state's bands, in r²SCAN+rVV10, touch or overlap only slightly, and that functional can close a real gap."]}, "run_times": {"this_property": ["r²SCAN+rVV10 single point with electric field gradients (14 atoms, 686 k-points): 1.9 min on 4 vCPUs (Intel Xeon).", "r²SCAN+rVV10 single point with electric field gradients on a coarser k-mesh as a check (14 atoms, 275 k-points): 27 s on 4 vCPUs (Intel Xeon).", "Together these used 9.6 vCPU-minutes."]}}